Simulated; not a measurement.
{"film": "amorphous InGaZnO₄ of low density (5.24 g/cm³)", "defect": "a doubly ionised oxygen vacancy", "series": "Oxygen vacancies in whole cells of amorphous In–Ga–Zn oxides, from film to film", "method": "Plane-wave PAW DFT in our DFT code, at the one k-point (¼, ¼, ¼) and at the film's own fixed lattice. r²SCAN found the structures, with the middle of a smooth cutoff at 330 eV in the searches and then at 540 eV. HSE06, DD-PBE0 and HISS are single points at those structures, at 510 eV. DD-PBE0 has 1/ε∞ = 0.307 of exact exchange, by the film's calculated ε∞, and HISS is a double range-separated hybrid. An even number of electrons was relaxed without spin, and then tested for a lower magnetic state in r²SCAN, but not in the hybrids. \"HSE06, relaxed\" has each structure converged again in HSE06. The search alone was at the k-point (½, ½, ½). A site is named by the metals about its O in the perfect film. A vacancy's site is the O's place that is left over when all O are matched to those by the least movement. The vacancy was relaxed at every O, and again with each near O halfway into it. Further starts came from a learned potential, which relaxed nine hard shakes at every O, and annealed the 16 lowest sites for 16 ps at up to 900 K. The neutral vacancy was relaxed at every O and about the lowest ionised forms, with metals drawn together, but had no anneal of its own, which may raise the level. A neutral form counts only if it keeps its electrons, though one that gives them to the conduction band may lie lower. A minimum or a hop wasn't kept if its atoms that move over 0.5 Å (16 or more, for a neutral form) form a chain across the cell, and so join their own images. A glass can relax for good when it's disturbed. So at low or limiting minima the defect was undone and the film relaxed, and any gain of over 0.05 eV was added back there, and at each minimum that is nearer to that film than to the first. That test can miss a gain, so a low site may still owe some of its depth to one. It can also find a gain that a form hadn't taken, which puts that form too high. A vacancy's O was put back in its own place and in other holes, 24 of them for the lowest sites. A minimum's chain across the cell was counted from the first film. But once the search had ended, up to two refused minima of charge +2 were tested further, if they lay over 0.05 eV under the lowest and had no chain as counted from a film that had relaxed for good. Each was kept if it stayed that low after more tests for a gain, and also after allowing for its change against plain vacancies in a cell four times as large. A gain that those tests found was also added back at any kept minimum that is nearer to its film than to every earlier one. The table's energies are r²SCAN single points at 540 eV on the search's structures. An O's lowest minimum may also be one that the search for hops came upon, and the low sites were searched hardest. The cell's lowest were relaxed again at 540 eV. A linear fit of ours, of the hybrids' energies to interatomic distances, then picked any further minima of charge +2 that a hybrid might put under the lowest, and up to three of those were converged too. One was passed over if it lay in another relaxed film, or if its own or a neighbour's undoing showed a gain in r²SCAN, or by that fit one of over half its depth in a hybrid. No value is the fit's. A formation energy has the Fermi level at the same method's conduction edge, with the atoms at rest, counts O from ½O₂ and H from ½H₂, and has Kumagai and Oba's correction for a charge's images, as the mean over the cell's converged structures at that charge. The level is the Fermi level at which the lowest forms that were found at the two charges tie, wherever they lie in the cell. It's counted from that edge, so one in the gap is negative. Lengths, charges and harmonic wavenumbers are r²SCAN's. In, Ga and Zn count as bonded to O within 2.65, 2.35 and 2.5 Å, and to H within 2.45, 2.2 and 2.25. A bond to O is broken or made if it passes that by 0.15 Å on both sides.", "film's_making": "The film is modelled by 8 cubic, periodic and stoichiometric cells of 168 atoms, with no surface and no hydrogen of their own. A learned potential cooled each from a melt, at 10 K/ps from 1,900 to 700 K, in a swollen box that it then released, which left it less dense, with wider voids. r²SCAN relaxed the cells to zero pressure, though a cube keeps a shear stress of about 1 GPa, and aged them: it put a vacancy (neutral, and +2) or a proton at each O, or a hydride beside each metal atom, relaxed, undid that and relaxed again, and kept any form that was over 0.04 eV lower with no O–O or metal–metal bond. A wider search can still find lower ones. A sputtered or ALD film isn't made so, and its structure may differ.", "known_errors": "In six cells of different compositions, r²SCAN's search for the ionised vacancy went on with more starts at every O, about 65% more hops and a longer anneal at 1,000 K, which lowered the lowest site in two, by 0.05 and 0.15 eV (2 and 10% of the long-range barrier). None of those cells was of lowered density. A minimum that is nearer to several relaxed films than to the first takes the greatest of their gains, which may be too much. At the search's own sites every method takes r²SCAN's gain, which the lowest has in about a third of the cells. Some of a site's depth in a hybrid may be a gain of the film's that r²SCAN lacks. The remaining tests were of defects at single sites in such films. Forms in five compositions were relaxed again in cells eight times as large, in r²SCAN at the lower cutoff and with no new search. Some bare vacancies then gave their electrons to the band, and fell by 0.4 to 1.5 eV (30% of r²SCAN's gap or more), so the small cell can hold forms that a film wouldn't. They were all three neutral ones whose filled level lay within 0.3 eV of the conduction edge, three of 13 from there to 0.7, and seven of nine at +1 within 0.6, but none of 13 deeper forms. With electrons kept at the defect, 39 levels moved by 0.05 eV (root mean square; 4% of that gap), and 81 formation energies by 0.06, but 20 others, in which more than five atoms move over 0.5 Å, by 0.18 (15%). At the same structures, 16 r²SCAN levels differed in VASP by 0.04 eV, and 40 formation energies by 0.07 (root mean squares; 3 and 5% of the gap). From each method's conduction edge, 29 levels lay on average 0.57 eV higher in r²SCAN than in the RPA with G₀W₀'s edge, and 0.40 higher in HSE06 (19 and 14% of G₀W₀'s gap). DD-PBE0's and HISS's differed from the RPA's by 2 and 5% of it (root mean squares), though their gaps are 17% wider.", "lab_check": "We found no measured thermodynamic level or formation energy of this defect in an amorphous film, so those and their trends with composition are unchecked. In crystalline ZnO, each method makes the vacancy deep, with no stable +1 charge, as is observed. Its filled level's depth there was 32% (1.0 eV) less than its absorption peak's energy in HSE06, which misses our bar of 0.8 eV, and 9 to 11% less in DD-PBE0 and HISS. With no bar set, 53 neutral vacancies' filled levels in amorphous InGaZnO₄ were compared with the mean optical depths of states in two sorts of transistor, which were put down to vacancies only by comparison with DFT. On average HSE06's were 17 and 31% too shallow, DD-PBE0's 36 and 13% too deep, and HISS's within 15%. HSE06's gap of amorphous InGaZnO₄ is 21% under measured ones, and DD-PBE0's and HISS's are 8 to 9% over.", "cell": {"name": "cell 4", "atoms": "In24 Ga24 Zn24 O96", "side_Å": 13.5, "film's_density_g/cm³": 5.24, "defects_per_cm³": "4e+20"}, "table_in_r²SCAN": {"columns": "the O that was taken out and its metals; after a plain relaxation, the O whose place is vacant, the furthest move of an atom in Å and the energy; and the energy of the lowest minimum that was found with the first O's place vacant. Energies are in eV, over the table's lowest.", "rows": ["72 InGaZn 72 1.0 1.21 0.65", "73 InGa2 73 1.0 1.82 1.32", "74 In2Ga 74 1.1 3.32 3.30", "75 Ga2Zn 75 0.6 2.26 1.80", "76 In2Zn2 76 0.7 1.47 0.79", "77 In3Zn 77 1.3 1.97 1.97", "78 In2GaZn 146 2.1 0.34 1.28", "79 InGaZn 79 1.2 4.05 3.31", "80 In3Ga 80 0.8 2.18 1.63", "81 InGaZn 134 1.8 1.11 1.45", "82 In2Ga 82 0.8 0.56 0.31", "83 InGaZn 78 2.0 1.28 2.05", "84 In2Zn 139 2.6 1.25 none", "85 Ga3 85 1.0 2.47 2.22", "86 Ga2Zn 86 0.8 2.19 2.19", "87 InGaZn 87 0.6 1.40 0.60", "88 InZn2 88 0.6 1.76 1.59", "89 In3 89 1.2 2.11 2.11", "90 In2Ga 146 1.8 0.25 0.76", "91 Ga2Zn 91 0.8 3.47 3.03", "92 InGaZn 92 1.2 2.46 2.46", "93 Ga2Zn 93 1.2 1.19 1.05", "94 Ga2Zn 94 0.9 2.28 1.88", "95 InGaZn 95 0.9 1.87 1.87", "96 In2Ga 134 1.9 1.11 none", "97 In2Zn2 97 1.2 1.84 1.84", "98 InGa2 98 0.5 3.88 3.83", "99 InZn2 99 1.8 0.69 0.43", "100 InGa2 100 1.1 3.03 3.03", "101 In2Ga 101 0.8 1.13 0.44", "102 Ga2Zn 102 0.8 2.03 2.03", "103 InGaZn 103 0.9 1.87 1.61", "104 In2Zn2 104 1.4 2.08 1.68", "105 InZn3 105 1.4 1.76 1.76", "106 In2Ga 106 1.3 2.07 2.07", "107 In2Ga 107 0.7 2.86 2.86", "108 Ga2Zn 108 0.9 3.31 3.31", "109 In2Ga 109 0.9 3.71 3.71", "110 InGaZn 72 1.7 1.79 2.70", "111 In3Zn 111 1.5 1.46 1.46", "112 In3Zn 112 0.7 1.41 1.24", "113 In2Ga 113 1.4 1.84 1.84", "114 In2Zn2 114 0.7 0.45 0.09", "115 InGaZn 115 1.2 3.26 2.15", "116 Ga2Zn 116 1.3 1.12 1.07", "117 GaZn2 117 1.3 2.43 2.05", "118 In2Zn 118 1.4 2.39 2.39", "119 In2Ga 119 0.7 2.69 2.69", "120 In2Ga 120 1.3 1.42 1.42", "121 InGa2 121 0.5 4.58 4.02", "122 In2GaZn 122 0.6 2.20 1.78", "123 Ga2Zn 123 1.3 2.84 2.84", "124 In2Zn2 124 1.1 1.76 1.68", "125 GaZn2 125 1.1 1.31 1.20", "126 GaZn3 126 1.3 1.42 1.36", "127 Ga2Zn 127 0.8 3.08 2.07", "128 In4 128 0.7 1.51 1.14", "129 InZn2 129 0.6 2.36 2.36", "130 GaZn2 130 1.0 1.92 1.90", "131 InGaZn 114 2.7 0.45 1.93", "132 In2Ga 132 0.8 3.75 3.75", "133 In2Ga2 133 1.6 2.00 1.68", "134 In2Ga 134 1.2 1.11 1.11", "135 In2GaZn 81 1.8 2.07 1.32", "136 InGaZn2 114 1.5 0.26 0.13", "137 InZn3 137 1.1 0.67 0.67", "138 Ga2Zn 138 1.1 4.30 3.92", "139 In2Zn 139 1.5 1.25 1.20", "140 In2Zn 140 0.8 1.35 0.77", "141 InGa2 141 1.6 1.85 1.85", "142 Ga2Zn 72 1.6 0.77 0.90", "143 InZn2 143 1.0 1.42 1.00", "144 In2Ga 114 1.7 1.12 none", "145 InGaZn2 145 0.7 1.44 1.44", "146 In2GaZn 146 1.0 0.34 0.00", "147 In2Ga 147 1.3 1.50 1.19", "148 Ga2Zn 148 1.9 2.83 0.31", "149 In3 149 0.5 2.32 1.80", "150 Ga2Zn2 150 0.6 3.11 3.11", "151 InGaZn 151 0.5 3.57 2.65", "152 Ga2Zn 152 0.8 2.75 2.75", "153 InGa2 153 1.1 2.05 1.96", "154 Ga2Zn 154 1.0 1.89 0.95", "155 InGaZn2 155 0.8 3.62 3.47", "156 In2GaZn 156 1.1 2.09 2.09", "157 GaZn3 157 0.7 3.02 2.55", "158 InGaZn 158 1.5 2.26 2.26", "159 InZn2 159 0.6 2.35 1.87", "160 In2Zn2 160 1.4 2.33 2.33", "161 InGa2 161 1.3 0.82 0.07", "162 In2Zn2 162 1.4 2.23 1.97", "163 GaZn3 163 0.6 2.67 2.28", "164 InGaZn 164 0.7 2.54 2.54", "165 In2Zn 165 1.0 1.93 1.84", "166 InGa2 87 3.1 1.40 3.00", "167 In2Ga 88 1.9 2.06 2.68"], "after_a_plain_relaxation": {"mean_eV": 2.0, "standard_deviation_eV": 0.94, "mean_by_metals_eV": {"In2GaZn": "1.41 at 5 sites", "In3Zn": "1.61 at 3 sites", "In2Zn": "1.63 at 5 sites", "InZn2": "1.72 at 5 sites", "In2Zn2": "1.74 at 7 sites", "InGaZn2": "1.77 at 3 sites", "GaZn2": "1.89 at 3 sites", "In2Ga": "1.91 at 16 sites", "InGaZn": "2.08 at 14 sites", "GaZn3": "2.37 at 3 sites", "Ga2Zn": "2.42 at 15 sites", "InGa2": "2.43 at 8 sites"}}}, "cell's_gap_eV": {"r²SCAN": 1.56, "HSE06": 2.66, "DD-PBE0": 3.91, "HISS": 3.53, "HSE06, relaxed": 2.73}, "lowest_at_charge_+2": [{"site": "O 146 (In2GaZn)", "its_metals_in_the_perfect_film_(and_how_many_O_each_has)": "Ga at 1.87 Å (4 O), Zn at 1.98 Å (4 O), In at 2.13 Å (5 O), In at 2.43 Å (6 O)", "film's_change": {"furthest_move": "In by 1.67 Å", "move_over_0.5_Å": "3 In, 4 O, 1 Ga and 1 Zn", "bonds_broken": "5 In–O, 1 Ga–O and 1 Zn–O", "bonds_made": "4 In–O, 2 Ga–O and 1 Zn–O"}, "atoms_within_3.5_Å_xyz": "O 0.47 0.14 1.67; Ga 1.90 0.28 0.43; O 1.47 1.34 -1.02; In -1.27 1.26 1.39; O -2.52 -0.06 0.32; Zn -1.79 -1.94 0.27; In -0.40 1.85 -1.91; O 2.36 -1.43 0.08; O -1.08 2.64 -0.09; O -1.33 0.22 -2.71; O -0.92 -2.27 2.00; Ga 0.23 -1.23 2.93; Zn -3.01 0.24 -1.73", "formation_energy_eV": {"r²SCAN": 2.04, "HSE06": 2.27, "DD-PBE0": 3.3, "HISS": 3.01, "HSE06, relaxed": 2.35}}, {"site": "O 161 (InGa2)", "its_metals_in_the_perfect_film_(and_how_many_O_each_has)": "Ga at 1.83 Å (4 O), Ga at 1.96 Å (5 O), In at 2.07 Å (5 O)", "film's_change": {"furthest_move": "Zn by 1.62 Å", "move_over_0.5_Å": "7 Zn, 18 O, 4 In and 3 Ga", "bonds_broken": "2 In–O, 2 Ga–O and 8 Zn–O", "bonds_made": "4 In–O, 3 Ga–O and 8 Zn–O"}, "atoms_within_3.5_Å_xyz": "O 1.34 0.90 -0.10; In 1.86 -0.70 -1.18; Ga 0.45 2.02 -1.32; O -1.33 1.94 -0.86; O -1.11 -2.31 0.64; O -0.56 1.91 1.84; O 0.42 -1.85 -2.06; Ga -2.17 1.79 0.84; O 0.49 0.88 -2.81; Ga -2.14 -1.38 1.83; In 1.45 2.43 1.36; In -1.05 -0.65 -2.92; O -0.73 -1.10 3.04; Zn -0.07 0.76 3.29; O -3.04 0.19 1.61; Zn 0.32 -2.63 2.21", "formation_energy_eV": {"r²SCAN": 2.11, "HSE06": 2.63, "DD-PBE0": 3.73, "HISS": 3.55, "HSE06, relaxed": 2.64}}, {"site": "O 114 (In2Zn2)", "its_metals_in_the_perfect_film_(and_how_many_O_each_has)": "Zn at 2.01 Å (4 O), Zn at 2.02 Å (4 O), In at 2.12 Å (5 O), In at 2.20 Å (5 O)", "film's_change": {"furthest_move": "O by 1.49 Å", "move_over_0.5_Å": "8 O, 3 Ga and 2 Zn", "bonds_broken": "1 In–O, 2 Ga–O and 2 Zn–O", "bonds_made": "1 In–O and 3 Zn–O"}, "atoms_within_3.5_Å_xyz": "O -0.31 1.16 0.90; Zn 1.32 0.00 1.33; Zn -1.40 1.68 -0.68; O 2.12 -1.00 -0.19; In -1.72 -0.18 1.77; In 0.62 -2.11 -1.20; O -2.17 -1.41 0.17; O 0.04 -1.17 2.36; O -0.75 -1.04 -2.54; O 2.21 2.07 -1.10; O -0.41 2.53 -2.02; O -3.10 1.27 0.03; Zn -0.11 2.86 1.80", "formation_energy_eV": {"r²SCAN": 2.13, "HSE06": 2.4, "DD-PBE0": 3.52, "HISS": 3.34, "HSE06, relaxed": 2.46}}], "lowest_at_charge_0,_from_214_starts": [{"site": "O 151 (InGaZn)", "trapped_electrons": {"of_the_highest_filled_level": "Ga with 3 O has 25% (and gains 0.76 e), Zn with 3 O has 21% (and gains 0.39 e)", "closest_of_those_metals": "Ga–Zn at 2.41 Å, against 3.09 in the perfect film"}, "film's_change": {"furthest_move": "Zn by 0.47 Å"}, "atoms_within_3.5_Å_xyz": "Zn 0.89 -0.20 1.38; Ga -1.34 -0.82 0.72; O 2.01 1.03 0.24; In 1.34 1.66 -1.57; O -2.49 -0.43 -0.92; O -0.61 2.00 -2.05; Zn -2.32 1.57 -1.26; O -1.55 -2.69 0.94; O -0.50 -2.72 -1.83; O 0.82 0.84 3.15; O -2.94 -0.58 1.73", "formation_energy_eV": {"r²SCAN": 2.77, "HSE06": 2.59, "DD-PBE0": 2.68, "HISS": 2.92, "HSE06, relaxed": 2.58}}, {"site": "O 131 (InGaZn)", "trapped_electrons": {"of_the_highest_filled_level": "In with 4 O has 20% (and gains 0.62 e), Ga with 3 O has 18% (and gains 0.56 e)", "closest_of_those_metals": "In–Ga at 2.65 Å, against 3.16 in the perfect film"}, "film's_change": {"furthest_move": "Zn by 0.97 Å", "move_over_0.5_Å": "1 Zn", "bonds_made": "1 Zn–O"}, "atoms_within_3.5_Å_xyz": "In -1.41 0.70 -0.59; Ga -0.79 -1.59 0.59; O -0.27 1.09 -2.49; O 0.51 -2.88 0.31; Zn 1.48 1.67 -1.99; O -1.14 -1.54 2.41; O -1.30 2.87 -0.97; O -2.59 -0.24 -2.10; O -2.16 -2.55 -0.33; O -0.53 -2.19 -2.67", "formation_energy_eV": {"r²SCAN": 2.86, "HSE06": 2.75, "DD-PBE0": 2.86, "HISS": 3.16, "HSE06, relaxed": 2.76}}], "level_(+2/0)_from_the_conduction_edge_eV": {"r²SCAN": 0.37, "HSE06": 0.16, "DD-PBE0": -0.31, "HISS": -0.05, "HSE06, relaxed": 0.12}, "methods_agree_on_its_sign": false, "notes": ["The defect was undone at 46 minima of charge +2, and gains of up to 0.14 eV were added back at 13 of all 612."], "run_times": ["rough r²SCAN relaxations of a search, in our DFT code, 95 runs (167 to 168 atoms): 11 to 70 s each on one H200.", "rough r²SCAN relaxations of a search, in our DFT code, 18 runs (167 atoms): 22 to 44 s each on one H100.", "relaxations with a learned potential, and not DFT, 2 runs (167 atoms): 57 to 70 s each on one shared H100.", "anneals by molecular dynamics, and relaxations with a learned potential, and not DFT, 2 runs (167 atoms): 120 to 375 s each on one shared H100.", "r²SCAN single points at the search's sites, with the search for lower states, in our DFT code, 7 runs (167 atoms): 34 to 118 s each on one H200.", "r²SCAN relaxation and single point, in our DFT code, 10 runs (167 to 168 atoms): 13 to 18 s each on one H200.", "single points in HSE06, DD-PBE0, HISS, with the search for lower states, in our DFT code, 16 runs (167 atoms): 38 to 84 s each on one H200.", "HSE06 relaxation and single point, in our DFT code, 9 runs (167 atoms): 21 to 45 s each on one H200.", "single points in HSE06, DD-PBE0, HISS, with the search for lower states, in our DFT code (168 atoms): 43 s on one H100.", "HSE06 relaxation and single point, in our DFT code (168 atoms): 23 s on one H100.", "single points in r²SCAN, HSE06, DD-PBE0, HISS, with the search for lower states, in our DFT code (168 atoms): 125 s on one H200.", "single points in HSE06, with the search for lower states, in our DFT code (168 atoms): 43 s on one H100.", "the whole cell's rough r²SCAN force constants, by finite differences, in our DFT code, 13 runs (167 atoms): 115 to 146 s each on one H200.", "r²SCAN saddle search and single point, in our DFT code, 7 runs (167 atoms): 14 to 19 s each on one H200.", "HSE06 saddle search and single point, in our DFT code, 7 runs (167 atoms): 31 to 64 s each on one H200.", "the whole cell's rough r²SCAN force constants, by finite differences, in our DFT code (167 atoms): 133 s on one H100.", "the molecule O₂ in each method, in our DFT code (2 atoms): 46 s on one H200."]}